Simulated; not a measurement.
{"formula": "Mg", "space_group": "Im-3m", "property": "relaxed structure and formation energy", "method": {"name": "r²SCAN", "program": "dft", "known_error": "On elements in our tests, it missed measured volumes by 1.5% on average. Its competing phases and elements may have used one too. Put on one zero, their energies agreed within 0.13 meV per atom in nine of ten, but about one magnetic run in fifty ended in another state."}, "notes": ["A learned potential took the relaxation's first steps, and DFT finished it. No distortion of lower symmetry was looked for, except any that an order of spins or orbitals brings, so the crystal may be unstable against one.", "The hull is built from a list of measured and predicted phases of these elements, in the same method. Most of those were relaxed by a learned potential and then loosely by DFT, which in a few left the potential's cell as it was.", "The states at the Fermi level are averaged over about 0.1 eV.", "The formation energy is relative to hcp Mg.", "A real form can lie above another if it is made at high pressure or temperature. DFT can also misrank two forms, as r²SCAN puts rutile above anatase, and hcp Co above bcc."], "caution": "Some of these results are doubtful; see the notes after them.", "values": {"formation_energy_eV_per_atom": 0.028, "energy_above_hull_meV_per_atom": 29, "cohesive_energy_eV_per_atom": 1.68, "band_gap_eV": 0.0, "states_at_fermi_level_per_eV_per_atom": 0.38, "unenhanced_sommerfeld_coefficient_mJ_per_K2_per_mol_of_atoms": 0.9, "density_g_per_cm3": 1.79, "volume_Å3_per_atom": 22.52, "magnetic_order": "none", "dimensions_of_bonding": 3, "is_polar": false, "nearest_neighbours_Å": {"Mg–Mg": 3.08}, "neighbours": {"Mg": "14 Mg (8 at 3.08 and 6 at 3.56 Å)"}}, "measured": ["Measured on Mg (hex, P63/mmc): Sommerfeld coefficient 1.3 mJ/(K²·mol of atoms).", "Measured on Mg (P63/mmc): Sommerfeld coefficient 1.3 mJ/(K² mol of atoms) (from the heat capacity).", "Measured on Mg (P63/mmc): Sommerfeld coefficient 1.32 mJ/(K²·mol of atoms) (low-temperature calorimetry).", "Measured on Mg (hex, P63/mmc): band gap 0 eV (a metal, no gap).", "Measured on Mg (phase not stated): band gap 0 eV (a metal, no gap).", "Measured on Mg (P63/mmc): cohesive energy 35.6 kcal/mol (298 K).", "Measured on Mg (P63/mmc): cohesive energy 36 kcal/mol, or 1.56 eV per atom (0 K, sublimation energy).", "Measured on Mg (hcp, P63/mmc): cohesive energy 1.5 eV per atom (298 K).", "Measured on Mg (HCP, P63/mmc): density 1.74 g/cm³ (298 K).", "Measured on Mg (P63/mmc): density 1.74 g/cm³ (cast).", "Measured on Mg (hcp, P63/mmc): density 1.738 g/cm³ (293 K).", "Measured on Mg (P63/mmc): volume 23.24 Å³/atom (diffraction).", "Measured on Mg (P63/mmc): volume 23.79 Å³/atom (diffraction)."], "structure": {"cell": {"a": 3.558}, "sites": [["Mg", "2a", 0, 0, 0]], "relaxed_in": "r²SCAN", "before_relaxation": {"source": "a calculated one from the Materials Project", "space_group": "Im-3m", "cell": {"a": 3.546}, "sites": [["Mg", "2a", 0, 0, 0]]}}, "notes_on_the_results": {"notes": ["The crystal lies 29 meV per atom above another structure of this formula, a measured one (COD 9012001) in space group P6_3/mmc. That structure has a formation energy of −0.001 eV per atom and 22.6 Å³ per atom, and is listed with 2 atoms in its primitive cell. On its own mesh of k-points, that structure's gap is zero in r²SCAN.", "The relaxed crystal is itself among the listed phases, one from the Materials Project, and the Materials Project or the COD lists a sample in its space group.", "No moments survive from a start with parallel spins."]}, "run_times": {"relaxation_and_ground_state": ["The learned potential PET-MAD, first guess at the structure, which DFT may not use (1 atom): 15 s on 4 vCPUs (AMD EPYC).", "r²SCAN single point (1 atom, 8×8×8 k-mesh, spin-polarised): 4 s on 4 vCPUs (AMD EPYC).", "r²SCAN relaxation, 2 runs (1 atom): 5 s (16×16×16 k-mesh, 2 steps) and 8 s (8,788 k-points, 4 steps) on 4 vCPUs.", "r²SCAN single point with band energies (1 atom, 13×13×13 k-mesh, bands at 298 k-points): 3 s on 4 vCPUs (Intel Xeon).", "Together these used 2.3 vCPU-minutes."]}}